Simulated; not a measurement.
{"formula": "RbNa2BiCl6", "space_group": "R3", "property": "band gap", "method": {"name": "HSE06, without phonons or spin–orbit coupling, but for the values that name the coupling", "program": "dft", "known_error": "In our tests on 56 compounds of Tl, Pb or Bi, HSE06 without spin–orbit coupling missed the measured gap by 0.5 eV on average, and was usually too wide."}, "notes": ["HSE06's band edges were sought on its k-mesh, at points where the ground state's bands lie at or near their edges, and where its own levels pointed to a narrower gap. So a place that symmetry doesn't fix is usually taken from those bands, and is only rough.", "The change that spin–orbit coupling makes to the gap is from HSE06 made self-consistent with it.", "In our tests on 16 gaps under 4 eV, HSE06 with the coupling was 0.2 eV narrower than measured on average, and it can be 1 eV narrower in an ionic crystal.", "Coordinates of k are in the reciprocal axes of the conventional cell."], "structure": {"cell": {"a": 7.188, "c": 19.165}, "sites": [["Rb", "3a", 0, 0, 0], ["Na", "3a", 0, 0, 0.2076], ["Na", "3a", 0, 0, 0.7266], ["Bi", "3a", 0, 0, 0.529], ["Cl", "9b", 0.0107, 0.3397, 0.7943], ["Cl", "9b", 0.1001, 0.7471, 0.2879]], "relaxed_in": "r²SCAN+rVV10", "starting_structure": "a calculated one from the Alexandria database"}, "values": {"band_gap_eV": 5.05, "gap_type": "indirect", "valence_top_at": "near k = (0.34, −0.24, 0.06)", "conduction_bottom_at": "zone-boundary point k = (0, 0, 1.5)", "least_direct_gap_eV": 5.15, "least_direct_gap_at": "zone-boundary point k = (0, 0, 1.5)", "band_gap_with_spin_orbit_eV": 3.98, "gap_type_with_spin_orbit": "indirect, but nearly direct", "least_direct_gap_with_spin_orbit_eV": 4.0}, "ground_state": {"method": "r²SCAN+rVV10", "program": "dft", "energy_above_hull_meV_per_atom": 28, "band_gap_eV": 4.44, "band_gap_with_spin_orbit_eV": 3.4, "magnetic_order": "none"}, "run_times": {"this_property": ["HSE06 single point with band energies, 2 runs (10 atoms): 10 s (16 k-points, bands at 4 k-points) and 20 s (25 k-points, bands at 5 k-points) on 16 vCPUs.", "HSE06+SOC single point with band energies (10 atoms, 16 k-points, bands at 4 k-points): 3.2 min on 16 vCPUs (Intel Xeon).", "Together these used 59 vCPU-minutes."]}}